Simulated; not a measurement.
{"formula": "CdInCrS4", "space_group": "Imma", "property": "orbital make-up of the electronic states", "method": {"name": "r²SCAN, with Löwdin's projections of the states", "program": "our DFT code", "known_error": "In our tests on 61 crystals, our DFT code and VASP agreed within 0.05 eV on a centre and 1 point on a share nine times in ten, but another choice of orbitals often changes a share by 10 to 60% of itself, and typically moves a centre by 0.1 eV, or by 0.3 for an early metal's d and 0.7 for a metal's p."}, "notes": ["Our DFT code projects the states on free atoms' orbitals, made orthogonal by Löwdin's method, and our own script averages over energy, so counts and shares are approximate.", "A shell's centre is the mean energy of the middle 80% of its filled states, over all its element's atoms, and its marks are the means around their 10% and 90% points. Its count includes its share of the bonds, so a formally empty shell has one too.", "In our tests against measurement (in arXiv:1505.05245 and arXiv:2007.11150), r²SCAN put the d states of Zn and Cd 1.6 to 3.2 eV too high.", "Energies are from the valence-band top, and states are counted down to −17 eV. A shell may have gaps between its marks, so its centre is a mean and needn't be a level. Weight in a distant band can pull a mark far out, and the centre too.", "The shares of the highest filled and the lowest empty state are means over any states that are degenerate with them. Those within 0.3 eV can differ, since a flatter band nearby can outweigh that state.", "The rest of the states lies in shells that aren't named, such as most elements' outer s, or in no orbital, as between the atoms. Most metals' empty p shells aren't projected on, so their neighbours' counts and shares take in part of that weight.", "These states are calculated without spin–orbit coupling, which would split In 5p.", "The remaining notes are on the crystal's structure and ground state.", "r²SCAN can choose the wrong magnetic order, or give one to a crystal that really has none."], "caution": "The crystal's structure or ground state is in some doubt; see the notes after the results.", "structure": {"cell": {"a": 7.408, "b": 7.521, "c": 10.71}, "sites": [["Cd", "4e", 0, 0.25, 0.6264], ["In", "4a", 0, 0, 0], ["Cr", "4c", 0.25, 0.25, 0.25], ["S", "8h", 0, 0.0342, 0.2453], ["S", "8i", 0.2379, 0.25, 0.0227]], "relaxed_in": "r²SCAN", "starting_structure": "a calculated one from the Materials Project"}, "values": {"filled_shells": {"Cd 4d": {"electrons_per_atom": 10.0, "centre_eV": -7.86, "lower_mark_eV": -8.0, "upper_mark_eV": -7.5}, "In 5s": {"electrons_per_atom": 0.9, "centre_eV": -6.07, "lower_mark_eV": -13.0, "upper_mark_eV": -2.8}, "In 5p": {"electrons_per_atom": 1.6, "centre_eV": null, "lower_mark_eV": null, "upper_mark_eV": -1.5}, "Cr 3d": {"electrons_per_atom": 4.6, "centre_eV": -1.86, "lower_mark_eV": -4.6, "upper_mark_eV": -0.6}, "S 3p": {"electrons_per_atom": 4.8, "centre_eV": -2.33, "lower_mark_eV": -4.8, "upper_mark_eV": -0.5}}, "shares_within_0.3_eV_of_the_valence_band_top_percent": {"S 3p": 84, "Cr 3d": 11, "Cd 4d": 1, "In 5p": 1, "the rest": 3}, "shares_within_0.3_eV_of_the_conduction_band_bottom_percent": {"Cr 3d": 57, "S 3p": 23, "In 5p": 2, "the rest": 18}, "shares_of_the_highest_filled_state_percent": {"S 3p": 82, "Cr 3d": 16, "the rest": 2}, "shares_of_the_lowest_empty_state_percent": {"Cr 3d": 60, "S 3p": 20, "In 5p": 2, "the rest": 18}}, "ground_state": {"method": "r²SCAN", "program": "our DFT code", "energy_above_hull_meV_per_atom": 24, "magnetic_order": "antiferromagnetic"}, "notes_on_the_results": {"notes": ["Part of In 5p lies far down, among the s bands, which pull its lower mark down to −12.8 eV, and can pull its centre too, which comes out at −6.52 eV, so neither is given as a value.", "The remaining notes are on the crystal's structure and ground state.", "Without a U, the gap in r²SCAN of a compound with moments on an open d shell can be several times too narrow."]}, "run_times": {"this_property": ["Our DFT code, r²SCAN single point with density of states (28 atoms, 48 k-points, 384-point k-mesh for the density of states, spin-polarised): 89 s on 16 vCPUs (AMD EPYC)."]}}